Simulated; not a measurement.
{"formula": "Zr4Cu", "space_group": "I4/m", "property": "Bader charges", "method": {"name": "r²SCAN, with Bader's analysis of the density", "program": "our DFT code", "known_error": "In our tests on over 100 crystals, our DFT code's and VASP's mean charges of an element differed by 0.01 e in the median, and by about 0.3 e at most, in perchlorates, where our DFT code's match a calculation with all the electrons."}, "notes": ["A Bader charge is not an oxidation state: in a salt it's usually smaller, and in an alloy it also counts how the atoms share the space.", "Our own script averages the atoms' charges, and gives any maximum of the density on a bond between two like atoms of a non-metal or metalloid to those atoms.", "Electrons between the atoms, as in an electride, count as an atom's unless the density has a maximum there."], "values": {"mean_charges_e": {"Zr": 0.34, "Cu": -1.35}, "mean_basin_volumes_Å3": {"Zr": 21.0, "Cu": 20.2}}, "structure": {"cell": {"a": 8.02, "c": 3.239}, "sites": [["Zr", "8h", 0.2224, 0.4186, 0], ["Cu", "2a", 0, 0, 0]], "relaxed_in": "r²SCAN", "starting_structure": "a calculated one from the Alexandria database"}, "ground_state": {"method": "r²SCAN", "program": "our DFT code", "energy_above_hull_meV_per_atom": 67, "magnetic_order": "none"}, "run_times": {"this_property": ["Our DFT code, r²SCAN single point with Bader charges (5 atoms, 1,029 k-points): 20 s on 4 vCPUs (AMD EPYC)."]}}